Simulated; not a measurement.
{"material": "amorphous SiO₂/largely crystalline HfO₂ with an oxide layer of 75% Zr and 25% Mg", "family": "dipole layers between amorphous silica and largely crystalline hafnia", "design": {"dopant": "Mg", "codopant": "Zr", "share": 75}, "added_cations_1e14_per_cm2": {"Mg": 1.81, "Zr": 5.44}, "method": "Learned potentials made this structure. NEP89 quenched the two films, and PET-MAD relaxed them, and then, with every mass set to 25 u, melted the middle of the stack at 5000 K, held it at 3200 K for 4.5 ps, cooled it to 1400 K in 9 ps and then to 100 K, and relaxed it. r²SCAN at 500 eV (PAW, Γ point, dipole correction) then relaxed it for up to 12 steps, towards 0.12 eV/Å. Atoms tagged 0 stayed where the potentials put them, and those tagged 2 moved as one body. The undoped stacks' and crystalline oxides' values were calculated beforehand in the DFT code, with the same PAW files. A threshold shift is the vacuum step of a blank, which is the same stack with a layer of HfO₂, less this stack's.", "check_against_measurements": "This method missed its check: for six elements, differences between mean shifts were 0.32 V off, where 0.25 was allowed and predicting no change gives 0.44. That supports a large change's direction, and not its size. The other quantities are unchecked. No measured shift was compared for Zr.", "limits": "There is no silicon channel, gate metal or fixed charge, and the layer was put at the interface by hand. The potentials have no explicit long-range electrostatics. PET-MAD's energies favour large dipoles more than r²SCAN's do, so it probably exaggerates differences between layers. The slab's free faces can set its gap. The melt's height is fixed by an assumed volume for each oxide, which the added thickness mostly repeats.", "note": "This is one small glass. Its step scatters from glass to glass by 0.6 to 1.2 V, depending on the layer, so only the mean of many is a prediction. A state's shares are as the DFT code divides it among the atoms, and another division would give other shares.", "zero_of_the_shifts": "The blank only adds HfO₂ to HfO₂, which should shift nothing, yet its vacuum step lies 0.26 ± 0.05 V from that of the stack with no layer, for an unknown cause. So the zero of these shifts is unsure by about that much, and those from the blank were mostly more negative than the measured ones. This layer's mean shift is negative from the blank and positive from the stack with no layer, so the calculation doesn't show which way it moves a threshold.", "threshold_shift_of_all_cells_V": {"mean": -0.092, "standard_error": 0.061, "cells": 128, "mean_from_the_stack_with_no_layer": 0.173}, "r2SCAN": {"vacuum_step_hafnia_less_silica_eV": -1.602, "slab_gap_eV": 4.214, "highest_filled_state_shares": {"O": 0.96, "Si": 0.02, "Hf": 0.0, "Zr": 0.01, "Mg": 0.01}, "lowest_empty_state_shares": {"O": 0.45, "Si": 0.0, "Hf": 0.52, "Zr": 0.02, "Mg": 0.0}, "threshold_shift_V": 0.009, "largest_force_left_eV_per_angstrom": 0.092, "dopants": {"Mg": {"effective_coordination_number": 4.35, "oxygen_bond_angstrom": 2.009, "share_of_its_oxygens_on_Si": 0.44, "share_of_its_oxygens_on_Hf": 0.44}, "Zr": {"effective_coordination_number": 4.47, "oxygen_bond_angstrom": 2.014, "share_of_its_oxygens_on_Si": 0.56, "share_of_its_oxygens_on_Hf": 0.36}}, "Si_O_Si_bridges": 37, "oxygens_on_one_Si": 22, "O_O_bonds": 0}, "structure_from_the_learned_potentials": {"cell_angstrom": [10.5, 10.5, 29.0], "elements": "O O O Si O Si O Si O O O Si Si O Si O Si O O Si O O O Si Si O O O Si Si O Si O Si O Si O Si O Si O O Si O Si O O O O Si O O O O O O O O O O Si O Si O Si O O O O O Si O O O O O Hf O Hf Hf Hf Hf O O O O Hf O O Hf O O Hf O O Hf O O Hf O O O Hf O O O O Hf O Hf Hf O O O Hf O Hf O Hf O Hf O O Hf O O O O O O O O O O Hf Hf O Hf O Hf O O Hf O O O O Zr O Zr Zr Zr Zr O Mg O O O O O O O Zr O O Mg", "tags": "0001011001011100000101101101110001101010100110110100101011000011010100011111211122112121222222122211211121212212221112121112222121121121221221121111111111111111111111", "positions_angstrom": [[5.747, 2.725, 7.722], [1.735, 3.892, 5.753], [0.318, 4.396, 7.899], [6.332, 3.049, 9.183], [6.294, 5.914, 7.582], [4.867, 2.977, 11.561], [1.254, 3.885, 10.262], [0.259, 4.372, 6.272], [9.318, 0.576, 5.491], [1.383, 3.962, 13.176], [5.131, 6.697, 5.486], [0.604, 0.138, 11.146], [0.874, 5.12, 9.262], [3.939, 3.818, 12.55], [8.843, 1.992, 6.151], [10.344, 5.91, 5.869], [7.461, 5.685, 8.684], [9.013, 8.357, 6.131], [1.593, 8.544, 7.855], [9.573, 6.249, 14.495], [6.5, 4.325, 5.531], [4.891, 9.698, 11.205], [0.74, 1.215, 12.368], [5.953, 2.95, 6.132], [2.744, 7.699, 8.702], [6.269, 2.622, 12.354], [3.918, 0.04, 8.718], [10.276, 5.804, 10.312], [4.452, 5.472, 15.512], [3.823, 0.167, 10.402], [9.634, 3.344, 5.662], [9.035, 6.769, 6.333], [1.346, 0.962, 8.524], [2.762, 4.784, 13.125], [6.554, 9.214, 14.077], [6.416, 5.857, 5.952], [0.219, 9.136, 11.486], [2.049, 9.017, 6.373], [7.024, 1.83, 10.003], [10.226, 0.905, 8.554], [7.095, 6.282, 10.134], [4.352, 7.884, 7.824], [3.193, 3.701, 6.481], [2.032, 6.223, 8.886], [6.998, 6.451, 11.756], [0.735, 9.336, 5.515], [3.055, 8.185, 10.162], [5.597, 7.244, 12.091], [9.304, 1.963, 7.72], [7.592, 1.984, 11.554], [8.743, 6.346, 7.906], [9.842, 10.011, 7.828], [3.105, 5.369, 14.617], [4.4, 3.028, 5.568], [0.242, 9.949, 14.322], [3.531, 5.275, 6.962], [5.227, 3.746, 10.167], [4.156, 1.625, 11.048], [7.236, 1.981, 5.816], [2.794, 10.474, 6.48], [9.833, 9.723, 6.228], [7.792, 6.409, 5.378], [10.442, 8.941, 15.499], [7.775, 0.466, 12.048], [3.943, 6.858, 6.588], [10.003, 0.828, 10.137], [7.516, 4.09, 9.001], [0.066, 7.396, 15.056], [2.828, 7.73, 5.775], [3.059, 2.506, 7.603], [2.815, 0.906, 7.833], [8.026, 7.757, 11.906], [8.324, 0.11, 18.47], [9.375, 2.357, 17.368], [7.148, 7.898, 17.762], [4.04, 5.063, 17.054], [0.438, 5.672, 23.192], [0.584, 0.152, 18.858], [9.235, 4.332, 17.319], [0.331, 2.086, 19.23], [2.189, 8.336, 22.087], [7.437, 5.672, 23.192], [0.945, 9.287, 16.737], [2.122, 7.857, 19.959], [7.438, 6.924, 21.608], [5.918, 3.024, 19.936], [9.187, 8.335, 22.09], [8.615, 5.392, 18.947], [7.436, 4.2, 21.804], [5.684, 3.085, 22.094], [0.436, 9.451, 21.804], [9.186, 4.524, 23.619], [7.439, 0.42, 23.198], [7.435, 1.674, 21.616], [1.506, 2.241, 17.431], [0.437, 0.419, 23.198], [5.692, 9.773, 23.619], [2.187, 4.522, 23.622], [3.97, 6.952, 19.447], [2.568, 5.468, 19.336], [7.44, 9.453, 21.801], [5.808, 0.322, 19.775], [2.53, 3.895, 18.074], [9.088, 8.157, 19.946], [5.682, 1.716, 23.57], [7.216, 5.208, 12.738], [2.186, 6.964, 23.56], [7.266, 4.177, 14.587], [5.687, 6.967, 23.562], [3.936, 5.672, 23.19], [6.816, 8.086, 15.7], [3.934, 4.199, 21.802], [9.185, 9.771, 23.622], [9.189, 1.714, 23.57], [7.872, 1.017, 16.485], [4.165, 8.047, 17.868], [7.4, 6.845, 19.455], [2.185, 1.712, 23.573], [9.801, 9.174, 18.307], [5.685, 4.526, 23.616], [5.759, 3.951, 18.063], [9.945, 5.954, 12.942], [5.686, 8.128, 19.99], [2.185, 3.082, 22.097], [0.437, 6.924, 21.607], [3.938, 6.925, 21.607], [2.19, 9.77, 23.617], [8.845, 2.981, 11.795], [9.19, 6.965, 23.564], [6.364, 10.07, 16.534], [2.139, 2.803, 19.884], [0.437, 1.672, 21.615], [4.144, 2.784, 18.089], [7.718, 2.295, 14.968], [9.185, 3.084, 22.096], [0.709, 6.382, 19.542], [3.934, 1.673, 21.615], [5.69, 8.336, 22.088], [0.489, 4.445, 18.404], [3.939, 0.419, 23.197], [3.942, 9.452, 21.804], [9.091, 2.694, 19.999], [7.359, 1.533, 19.582], [0.437, 4.199, 21.805], [2.274, 0.012, 10.883], [5.261, 6.87, 15.451], [7.265, 4.54, 16.712], [3.646, 7.791, 11.978], [2.71, 0.777, 15.265], [1.928, 0.14, 13.594], [10.484, 4.155, 11.789], [5.476, 9.482, 18.303], [2.194, 0.378, 17.126], [0.036, 7.28, 18.009], [9.956, 7.411, 11.488], [6.746, 2.122, 17.692], [8.058, 6.762, 14.828], [5.684, 5.658, 19.178], [5.381, 4.254, 14.969], [3.698, 0.118, 18.311], [2.652, 6.091, 12.177], [8.996, 9.352, 16.214], [6.717, 9.331, 12.208], [9.538, 4.817, 15.322], [2.978, 8.993, 13.328], [4.181, 1.547, 19.651]]}, "structure_after_r2SCAN": {"cell_angstrom": [10.5, 10.5, 29.0], "elements": "O O O Si O Si O Si O O O Si Si O Si O Si O O Si O O O Si Si O O O Si Si O Si O Si O Si O Si O Si O O Si O Si O O O O Si O O O O O O O O O O Si O Si O Si O O O O O Si O O O O O Hf O Hf Hf Hf Hf O O O O Hf O O Hf O O Hf O O Hf O O Hf O O O Hf O O O O Hf O Hf Hf O O O Hf O Hf O Hf O Hf O O Hf O O O O O O O O O O Hf Hf O Hf O Hf O O Hf O O O O Zr O Zr Zr Zr Zr O Mg O O O O O O O Zr O O Mg", "tags": "0001011001011100000101101101110001101010100110110100101011000011010100011111211122112121222222122211211121212212221112121112222121121121221221121111111111111111111111", "positions_angstrom": [[5.747, 2.725, 7.722], [1.735, 3.892, 5.753], [0.318, 4.396, 7.899], [6.315, 3.068, 9.186], [6.294, 5.914, 7.582], [4.79, 2.999, 11.518], [1.138, 3.898, 10.282], [0.259, 4.372, 6.272], [9.318, 0.576, 5.491], [1.244, 3.98, 13.127], [5.131, 6.697, 5.486], [0.639, 0.15, 11.156], [0.835, 5.145, 9.271], [3.777, 3.809, 12.429], [8.843, 1.992, 6.151], [10.344, 5.91, 5.869], [7.461, 5.685, 8.684], [9.013, 8.357, 6.131], [1.593, 8.544, 7.855], [9.301, 6.115, 14.48], [6.5, 4.325, 5.531], [4.818, 9.67, 11.238], [0.688, 1.054, 12.511], [5.953, 2.95, 6.132], [2.737, 7.693, 8.698], [6.195, 2.687, 12.382], [3.918, 0.04, 8.718], [10.232, 5.871, 10.297], [4.278, 5.418, 15.391], [3.802, 0.161, 10.396], [9.634, 3.344, 5.662], [9.035, 6.769, 6.333], [1.346, 0.962, 8.524], [2.623, 4.798, 13.004], [6.371, 9.211, 14.091], [6.416, 5.857, 5.952], [0.327, 9.139, 11.595], [2.049, 9.017, 6.373], [6.986, 1.852, 10.027], [10.226, 0.905, 8.554], [7.075, 6.314, 10.107], [4.352, 7.884, 7.824], [3.193, 3.701, 6.481], [2.021, 6.219, 8.891], [6.975, 6.462, 11.73], [0.735, 9.336, 5.515], [3.012, 8.228, 10.146], [5.551, 7.205, 12.075], [9.304, 1.963, 7.72], [7.517, 1.978, 11.582], [8.743, 6.346, 7.906], [9.842, 10.011, 7.828], [2.952, 5.466, 14.457], [4.4, 3.028, 5.568], [-0.182, 9.324, 14.365], [3.531, 5.275, 6.962], [5.211, 3.788, 10.152], [4.213, 1.616, 10.972], [7.236, 1.981, 5.816], [2.794, 10.474, 6.48], [9.833, 9.723, 6.228], [7.792, 6.409, 5.378], [10.106, 8.52, 15.718], [7.678, 0.468, 12.082], [3.943, 6.858, 6.588], [10.017, 0.802, 10.149], [7.516, 4.09, 9.001], [-0.155, 6.938, 15.432], [2.828, 7.73, 5.775], [3.059, 2.506, 7.603], [2.815, 0.906, 7.833], [7.98, 7.781, 11.905], [7.954, 0.04, 18.505], [8.995, 2.324, 17.369], [6.71, 7.812, 17.821], [3.824, 4.851, 16.869], [0.021, 5.589, 23.243], [0.172, 0.138, 18.878], [8.8, 4.276, 17.244], [-0.067, 2.114, 19.224], [1.772, 8.254, 22.138], [7.02, 5.59, 23.243], [0.565, 9.042, 16.923], [1.682, 7.786, 20.004], [7.022, 6.842, 21.66], [5.562, 2.956, 19.999], [8.77, 8.253, 22.141], [7.78, 5.082, 18.807], [7.019, 4.118, 21.856], [5.268, 3.002, 22.145], [0.02, 9.368, 21.856], [8.769, 4.442, 23.67], [7.022, 0.338, 23.249], [7.018, 1.592, 21.668], [1.179, 2.16, 17.439], [0.021, 0.337, 23.25], [5.275, 9.69, 23.671], [1.771, 4.44, 23.673], [3.558, 6.937, 19.488], [2.205, 5.457, 19.148], [7.023, 9.371, 21.852], [5.434, 0.236, 19.812], [2.206, 3.804, 18.0], [8.597, 8.088, 20.024], [5.266, 1.634, 23.622], [7.228, 5.194, 12.662], [1.769, 6.882, 23.611], [7.02, 3.914, 14.37], [5.27, 6.885, 23.613], [3.519, 5.59, 23.241], [6.61, 8.06, 15.716], [3.517, 4.117, 21.853], [8.768, 9.689, 23.674], [8.772, 1.632, 23.622], [7.474, 0.963, 16.54], [3.735, 8.038, 17.92], [6.943, 6.757, 19.488], [1.768, 1.63, 23.624], [9.391, 9.092, 18.433], [5.268, 4.444, 23.667], [5.482, 3.958, 18.093], [9.866, 6.009, 12.962], [5.288, 8.065, 20.035], [1.768, 3.0, 22.148], [0.02, 6.841, 21.658], [3.521, 6.842, 21.658], [1.773, 9.688, 23.669], [8.768, 2.952, 11.87], [8.773, 6.883, 23.615], [6.034, 9.992, 16.56], [1.724, 2.803, 19.913], [0.02, 1.59, 21.666], [3.824, 2.808, 18.233], [7.388, 2.047, 14.914], [8.768, 3.002, 22.147], [0.374, 6.247, 19.617], [3.518, 1.591, 21.666], [5.273, 8.254, 22.139], [0.024, 4.338, 18.46], [3.523, 0.337, 23.249], [3.525, 9.37, 21.855], [8.695, 2.613, 20.056], [6.967, 1.473, 19.638], [0.02, 4.117, 21.856], [2.241, 0.097, 10.788], [5.074, 6.82, 15.493], [6.87, 4.332, 16.519], [3.59, 7.734, 11.945], [2.164, 0.421, 15.381], [1.474, -0.319, 13.72], [10.343, 4.228, 11.78], [5.117, 9.414, 18.324], [1.759, 0.213, 17.278], [-0.536, 7.074, 18.182], [9.933, 7.459, 11.537], [6.369, 2.056, 17.733], [7.891, 6.864, 14.758], [5.176, 5.626, 19.213], [5.162, 4.283, 14.651], [3.36, 0.111, 18.342], [2.52, 6.062, 11.996], [8.655, 9.021, 16.375], [6.632, 9.321, 12.239], [9.057, 4.615, 15.131], [2.878, 8.843, 13.333], [3.834, 1.5, 19.706]]}, "run_times": ["melt and quench of 2 cells with the learned potential PET-MAD, 64 runs (166 atoms): 2,265 to 5,915 s each on 4 vCPUs (AMD EPYC, Intel Xeon).", "r²SCAN relaxation, 128 runs (166 atoms): 116 to 1,186 s each on 16 vCPUs (AMD EPYC, Intel Xeon).", "HSE06 single point, 4 runs (166 atoms): 663 to 795 s each on 16 vCPUs (AMD EPYC, Intel Xeon)."]}